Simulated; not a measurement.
{"formula": "Rb3Bi3US8", "space_group": "R-3m", "property": "relaxed structure and formation energy", "method": {"name": "r²SCAN+rVV10", "program": "dft", "known_error": "On compounds of Pa to Cm in our tests, with or without rVV10, it missed over 50 measured formation enthalpies by 0.07 to 0.08 eV per atom and 147 volumes by 2.2% on average. Its competing phases and elements may have used any of our builds. Put on one zero, their energies agreed within 0.13 meV per atom in nine of ten, but about one magnetic run in fifty ended in another state."}, "notes": ["A learned potential took the relaxation's first steps, and DFT finished it. No distortion of lower symmetry was looked for, except any that an order of spins or orbitals brings, so the crystal may be unstable against one.", "The values with spin–orbit coupling rest on a further run, with no atom moved and the spins started along c. All the others leave it out. With Pa to Cm we haven't tested the coupling's effect on the formation energy against measurement, and it can differ much between functionals and between programs.", "The hull is built from a list of measured and predicted phases of these elements, in the same method. Most of those were relaxed by a learned potential and then loosely by DFT, which in a few left the potential's cell as it was.", "In our tests the cohesive energies of Th to Cm missed by up to 1 eV per atom.", "Without spin–orbit coupling, which lowers free atoms of Tl, Pb, Bi and Po, the cohesive energy is too high.", "A label such as S1 counts that element's sites, in the structure's order.", "The formation energy is relative to bcc Rb, rhombohedral Bi, α-U and orthorhombic S₈.", "Our list of phases has no other structure of this formula, so none was compared.", "A partly filled 5f shell has several states in r²SCAN, and a calculation can end in one that is up to 0.1 eV per atom above the lowest, with another gap and another ranking of the magnetic orders.", "The moments on uranium are the spins alone, without the orbital moment, which opposes the spin and is usually as large or larger. The real moments on uranium, and their order, may be quite different, or they may vanish.", "Uranium has no stable isotope, so this crystal is radioactive.", "Its gap is called direct or indirect in the zone of the magnetic cell, which is twice as large as the crystal's primitive cell and folds its bands. r²SCAN puts the filled 5f levels of uranium too high and the empty ones too low, so the real gap may be much wider than r²SCAN's.", "Its band edges weren't searched for again with spin–orbit coupling, so its gap with that may be too wide. Its two gaps alone don't show whether spin–orbit coupling has inverted the bands.", "With spin–orbit coupling a gap in r²SCAN+rVV10 is usually too narrow, unless the bands are inverted, so it needn't be nearer the real one than the gap without.", "r²SCAN+rVV10 can choose the wrong magnetic order, or give one to a crystal that really has none."], "caution": "Some of these results are doubtful; see the notes after them.", "values": {"formation_energy_eV_per_atom": -1.105, "energy_above_hull_meV_per_atom": 3, "cohesive_energy_eV_per_atom": 3.82, "band_gap_eV": 1.02, "gap_is_direct": false, "least_direct_gap_eV": 1.07, "density_g_per_cm3": 5.09, "volume_Å3_per_atom": 29.99, "magnetic_order": "antiferromagnetic", "kind_of_order_is_decided_in_this_method": true, "net_moment_μB_per_formula_unit": 0.0, "formation_energy_with_spin_orbit_eV_per_atom": -1.034, "band_gap_with_spin_orbit_eV": 0.47, "dimensions_of_bonding": 3, "is_polar": false, "nearest_neighbours_Å": {"U–S": 2.73, "Bi–S": 2.83, "Rb–S": 3.3}, "neighbours": {"Rb": "6 S (2 at 3.30 and 4 at 3.33 Å)", "Bi": "6 S (4 at 2.83 and 2 at 2.84 Å) [BiS₆ octahedron, angles 83 to 97°]", "U": "6 S at 2.73 Å [US₆ octahedron]", "S1": "3 Bi at 2.84 Å and 3 Rb at 3.30 Å", "S2": "1 U at 2.73 Å, 2 Bi at 2.83 Å and 2 Rb at 3.33 Å"}, "lowest_mixture_of_other_formulas": [{"formula": "Rb2Bi2US6", "space_group": "C2/m", "share_of_atoms": 0.733, "formation_energy_eV_per_atom": -1.171, "structure_is_from": "Alexandria"}, {"formula": "RbBiS2", "space_group": "R-3m", "share_of_atoms": 0.267, "formation_energy_eV_per_atom": -0.934, "structure_is_from": "the Materials Project"}], "energy_above_that_mixture_meV_per_atom": 3}, "structure": {"cell": {"a": 8.178, "c": 23.296}, "sites": [["Rb", "9d", 0.5, 0, 0.5], ["Bi", "9e", 0.5, 0, 0], ["U", "3a", 0, 0, 0], ["S", "6c", 0, 0, 0.2659], ["S", "18h", 0.1609, 0.8391, 0.0645]], "relaxed_in": "r²SCAN+rVV10", "before_relaxation": {"source": "a calculated one from the Alexandria database", "space_group": "R-3m", "cell": {"a": 8.261, "c": 23.642}, "sites": [["Rb", "9d", 0.5, 0, 0.5], ["Bi", "9e", 0.5, 0, 0], ["U", "3a", 0, 0, 0], ["S", "6c", 0, 0, 0.2668], ["S", "18h", 0.1588, 0.8412, 0.0633]]}}, "notes_on_the_results": {"notes": ["Through its 6 S, Bi shares edges with 4 Bi and 2 U. Through its 6 S, U shares edges with 6 Bi. That count leaves out Rb.", "The relaxed crystal is itself among the listed phases, one from Alexandria.", "In its magnetic order, a distortion strains the crystal by up to 0.2%, which is averaged out in the structure that is given."]}, "run_times": {"relaxation_and_ground_state": ["The learned potential PET-OMat, first guess at the structure, which DFT may not use (15 atoms): 11 s on 4 vCPUs (AMD EPYC).", "r²SCAN+rVV10 single point, 2 runs (15 atoms, spin-polarised): 66 s (3×3×3 k-mesh, light settings) and 97 s (25 k-points) on 4 vCPUs (Intel Xeon).", "r²SCAN+rVV10 single point, 5 runs (spin-polarised): from 18 s (15 atoms, 98 k-points, light settings) to 54 s (30 atoms, 49 k-points, light settings) on 16 vCPUs, summing to 3.0 min.", "r²SCAN+rVV10 relaxation, 4 runs (spin-polarised): from 2.3 min (15 atoms, 108 k-points, 6 steps) to 6.1 min (30 atoms, 48 k-points, 4 steps) on 16 vCPUs, summing to 18 min.", "r²SCAN+rVV10 single point (15 atoms, 108 k-points, light settings): 16 s on 4 vCPUs (Intel Xeon).", "r²SCAN+rVV10 single point, 8 runs (spin-polarised): from 7 s (15 atoms, 3×3×3 k-mesh, light settings) to 66 s (30 atoms, 48 k-points) on 16 vCPUs, summing to 3.6 min.", "r²SCAN+rVV10 single point with band energies, 3 runs (30 atoms, spin-polarised): from 61 s (8 k-points, bands at 10 k-points) to 92 s (48 k-points, bands at 46 k-points) on 16 vCPUs, summing to 3.9 min.", "r²SCAN+rVV10+SOC single point with band energies (30 atoms, 8 k-points, bands at 10 k-points): 88 s on 16 vCPUs (AMD EPYC).", "Together these used 8.3 vCPU-hours."]}}